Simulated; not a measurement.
{"series": "Core levels after adsorption of acetone on monoclinic HfO₂(-111)", "what_changes": "how the surface is ended", "about": "These values are gathered from the members' own records, and the series may have further members that aren't given here. A pair of members is compared in the methods that have both. The methods disagree on it if two put it in opposite orders, each by more than any stated margin, and it's otherwise too close to tell if one is within that margin. Signs are counted likewise. A percentage is null where the mean size is within the margin. Agreement between methods doesn't show that they're right.", "quantities": [{"quantity": "O 1s binding energy from the clean face's vacuum level, in eV", "methods_and_checks": ["Plane-wave PAW DFT in VASP 6.6.1, as the difference of total energies with and without a core hole, corrected on a surface for the hole's periodic images. Each functional takes the same structure, which r²SCAN+rVV10 in our DFT code relaxed, mostly from a learned potential's proposal. Each element's binding energies are tied to one measured line, so the functionals' agreement on their size shows little, and it's their changes between members that test them. The runs have a frozen core, and on our test molecules r²SCAN's 2p shifts of Al, Si, P and S were on average 6 to 7% larger than all-electron PySCF's, by up to 0.6 eV, and some metals' were off by as large a share or more. A small shift whose initial- and final-state parts nearly cancel can be off by a larger one. A member with unlike atoms of an element gives the sort that its note names. Unless the quantity names an element, that atom can be of another element from one member to the next, as the one that binds comes first. Outside metals each face has its own zero, its vacuum level, so a change of binding energy between faces includes that of their potentials, and spectra wouldn't show it as it stands. Members can differ in their site and coverage, and their own records have the known errors."], "members": [{"member": "bare monoclinic HfO₂(-111)", "note": "1s of O in acetone, bonded to C, and to Hf of the surface; its sort is unchecked against measurements", "r²SCAN": 535.85, "HSE06": 535.8, "PBEsol": 535.99}, {"member": "fluorinated monoclinic HfO₂(-111), with 18.3 F per nm²", "note": "1s of O in acetone, bonded to C, and to Hf of the surface; its sort is unchecked against measurements", "r²SCAN": 539.42, "HSE06": 539.46, "PBEsol": 539.4}, {"member": "hydroxylated monoclinic HfO₂(-111), with 2.3 terminal OH and 2.3 bridging OH per nm²", "note": "1s of O in acetone, bonded to C, and to Hf of the surface; its sort is unchecked against measurements", "r²SCAN": 536.02, "HSE06": 535.99, "PBEsol": 536.11}], "agreement": {"margin": 0.1, "all methods": {"on_each_member's_sign": {"agree": 3, "disagree": 0}, "on_each_pair's_order": {"agree": 3, "disagree": 0}}, "HSE06 against r²SCAN": {"on_each_member's_sign": {"agree": 3, "disagree": 0}, "on_each_pair's_order": {"agree": 3, "disagree": 0}, "mean_difference": -0.0133, "mean_absolute_difference_as_percent_of_the_mean_size": 0.0, "mean_absolute_difference_in_changes_between_members_as_percent_of_their_mean_size": 2.5}, "PBEsol against r²SCAN": {"on_each_member's_sign": {"agree": 3, "disagree": 0}, "on_each_pair's_order": {"agree": 3, "disagree": 0}, "mean_difference": 0.07, "mean_absolute_difference_as_percent_of_the_mean_size": 0.0, "mean_absolute_difference_in_changes_between_members_as_percent_of_their_mean_size": 4.5}}}, {"quantity": "shift from free acetone's O bonded to C, in eV", "methods_and_checks": ["Plane-wave PAW DFT in VASP 6.6.1, as the difference of total energies with and without a core hole, corrected on a surface for the hole's periodic images. Each functional takes the same structure, which r²SCAN+rVV10 in our DFT code relaxed, mostly from a learned potential's proposal. Each element's binding energies are tied to one measured line, so the functionals' agreement on their size shows little, and it's their changes between members that test them. The runs have a frozen core, and on our test molecules r²SCAN's 2p shifts of Al, Si, P and S were on average 6 to 7% larger than all-electron PySCF's, by up to 0.6 eV, and some metals' were off by as large a share or more. A small shift whose initial- and final-state parts nearly cancel can be off by a larger one. A member with unlike atoms of an element gives the sort that its note names. Unless the quantity names an element, that atom can be of another element from one member to the next, as the one that binds comes first. Outside metals each face has its own zero, its vacuum level, so a change of binding energy between faces includes that of their potentials, and spectra wouldn't show it as it stands. Members can differ in their site and coverage, and their own records have the known errors."], "members": [{"member": "bare monoclinic HfO₂(-111)", "note": "1s of O in acetone, bonded to C, and to Hf of the surface; counted from free acetone's O bonded to C; its sort is unchecked against measurements", "r²SCAN": -1.93, "HSE06": -2.0, "PBEsol": -1.9}, {"member": "fluorinated monoclinic HfO₂(-111), with 18.3 F per nm²", "note": "1s of O in acetone, bonded to C, and to Hf of the surface; counted from free acetone's O bonded to C; its sort is unchecked against measurements", "r²SCAN": 1.64, "HSE06": 1.67, "PBEsol": 1.51}, {"member": "hydroxylated monoclinic HfO₂(-111), with 2.3 terminal OH and 2.3 bridging OH per nm²", "note": "1s of O in acetone, bonded to C, and to Hf of the surface; counted from free acetone's O bonded to C; its sort is unchecked against measurements", "r²SCAN": -1.76, "HSE06": -1.8, "PBEsol": -1.78}], "agreement": {"margin": 0.1, "all methods": {"on_each_member's_sign": {"agree": 3, "disagree": 0}, "on_each_pair's_order": {"agree": 3, "disagree": 0}}, "HSE06 against r²SCAN": {"on_each_member's_sign": {"agree": 3, "disagree": 0}, "on_each_pair's_order": {"agree": 3, "disagree": 0}, "mean_difference": -0.0267, "mean_absolute_difference_as_percent_of_the_mean_size": 2.6, "mean_absolute_difference_in_changes_between_members_as_percent_of_their_mean_size": 2.8}, "PBEsol against r²SCAN": {"on_each_member's_sign": {"agree": 3, "disagree": 0}, "on_each_pair's_order": {"agree": 3, "disagree": 0}, "mean_difference": -0.04, "mean_absolute_difference_as_percent_of_the_mean_size": 3.4, "mean_absolute_difference_in_changes_between_members_as_percent_of_their_mean_size": 4.5}}}, {"quantity": "C 1s binding energy from the clean face's vacuum level, in eV", "methods_and_checks": ["Plane-wave PAW DFT in VASP 6.6.1, as the difference of total energies with and without a core hole, corrected on a surface for the hole's periodic images. Each functional takes the same structure, which r²SCAN+rVV10 in our DFT code relaxed, mostly from a learned potential's proposal. Each element's binding energies are tied to one measured line, so the functionals' agreement on their size shows little, and it's their changes between members that test them. The runs have a frozen core, and on our test molecules r²SCAN's 2p shifts of Al, Si, P and S were on average 6 to 7% larger than all-electron PySCF's, by up to 0.6 eV, and some metals' were off by as large a share or more. A small shift whose initial- and final-state parts nearly cancel can be off by a larger one. A member with unlike atoms of an element gives the sort that its note names. Unless the quantity names an element, that atom can be of another element from one member to the next, as the one that binds comes first. Outside metals each face has its own zero, its vacuum level, so a change of binding energy between faces includes that of their potentials, and spectra wouldn't show it as it stands. Members can differ in their site and coverage, and their own records have the known errors."], "members": [{"member": "bare monoclinic HfO₂(-111)", "note": "1s of C in acetone, bonded to O and 2 C, and to O of the surface; its sort is unchecked against measurements", "r²SCAN": 292.71, "HSE06": 292.82, "PBEsol": 292.73}, {"member": "fluorinated monoclinic HfO₂(-111), with 18.3 F per nm²", "note": "1s of C in acetone, bonded to O and 2 C; its own record has a doubt; its sort is unchecked against measurements. Its energy was slow to settle, probably as electrons drifted into a level that the hole pulls down, so every functional's value may include some or all of that transfer.", "r²SCAN": 295.08, "HSE06": 295.37, "PBEsol": 294.89}, {"member": "hydroxylated monoclinic HfO₂(-111), with 2.3 terminal OH and 2.3 bridging OH per nm²", "note": "1s of C in acetone, bonded to O and 2 C, and to O of the surface; its sort is unchecked against measurements", "r²SCAN": 293.18, "HSE06": 293.35, "PBEsol": 293.15}], "agreement": {"margin": 0.1, "all methods": {"on_each_member's_sign": {"agree": 3, "disagree": 0}, "on_each_pair's_order": {"agree": 3, "disagree": 0}}, "HSE06 against r²SCAN": {"on_each_member's_sign": {"agree": 3, "disagree": 0}, "on_each_pair's_order": {"agree": 3, "disagree": 0}, "mean_difference": 0.19, "mean_absolute_difference_as_percent_of_the_mean_size": 0.1, "mean_absolute_difference_in_changes_between_members_as_percent_of_their_mean_size": 7.6}, "PBEsol against r²SCAN": {"on_each_member's_sign": {"agree": 3, "disagree": 0}, "on_each_pair's_order": {"agree": 3, "disagree": 0}, "mean_difference": -0.0667, "mean_absolute_difference_as_percent_of_the_mean_size": 0.0, "mean_absolute_difference_in_changes_between_members_as_percent_of_their_mean_size": 8.9}}}, {"quantity": "shift from free acetone's C bonded to O and 2 C, in eV", "methods_and_checks": ["Plane-wave PAW DFT in VASP 6.6.1, as the difference of total energies with and without a core hole, corrected on a surface for the hole's periodic images. Each functional takes the same structure, which r²SCAN+rVV10 in our DFT code relaxed, mostly from a learned potential's proposal. Each element's binding energies are tied to one measured line, so the functionals' agreement on their size shows little, and it's their changes between members that test them. The runs have a frozen core, and on our test molecules r²SCAN's 2p shifts of Al, Si, P and S were on average 6 to 7% larger than all-electron PySCF's, by up to 0.6 eV, and some metals' were off by as large a share or more. A small shift whose initial- and final-state parts nearly cancel can be off by a larger one. A member with unlike atoms of an element gives the sort that its note names. Unless the quantity names an element, that atom can be of another element from one member to the next, as the one that binds comes first. Outside metals each face has its own zero, its vacuum level, so a change of binding energy between faces includes that of their potentials, and spectra wouldn't show it as it stands. Members can differ in their site and coverage, and their own records have the known errors."], "members": [{"member": "bare monoclinic HfO₂(-111)", "note": "1s of C in acetone, bonded to O and 2 C, and to O of the surface; counted from free acetone's C bonded to O and 2 C; its sort is unchecked against measurements", "r²SCAN": -0.99, "HSE06": -1.02, "PBEsol": -0.96}, {"member": "fluorinated monoclinic HfO₂(-111), with 18.3 F per nm²", "note": "1s of C in acetone, bonded to O and 2 C; counted from free acetone's C bonded to O and 2 C; its own record has a doubt; its sort is unchecked against measurements. Its energy was slow to settle, probably as electrons drifted into a level that the hole pulls down, so every functional's value may include some or all of that transfer.", "r²SCAN": 1.38, "HSE06": 1.54, "PBEsol": 1.2}, {"member": "hydroxylated monoclinic HfO₂(-111), with 2.3 terminal OH and 2.3 bridging OH per nm²", "note": "1s of C in acetone, bonded to O and 2 C, and to O of the surface; counted from free acetone's C bonded to O and 2 C; its sort is unchecked against measurements", "r²SCAN": -0.52, "HSE06": -0.48, "PBEsol": -0.55}], "agreement": {"margin": 0.1, "all methods": {"on_each_member's_sign": {"agree": 3, "disagree": 0}, "on_each_pair's_order": {"agree": 3, "disagree": 0}}, "HSE06 against r²SCAN": {"on_each_member's_sign": {"agree": 3, "disagree": 0}, "on_each_pair's_order": {"agree": 3, "disagree": 0}, "mean_difference": 0.0567, "mean_absolute_difference_as_percent_of_the_mean_size": 8.0, "mean_absolute_difference_in_changes_between_members_as_percent_of_their_mean_size": 8.0}, "PBEsol against r²SCAN": {"on_each_member's_sign": {"agree": 3, "disagree": 0}, "on_each_pair's_order": {"agree": 3, "disagree": 0}, "mean_difference": -0.06, "mean_absolute_difference_as_percent_of_the_mean_size": 8.3, "mean_absolute_difference_in_changes_between_members_as_percent_of_their_mean_size": 8.9}}}, {"quantity": "shift from free acetone's C bonded to 3 H and C, in eV", "methods_and_checks": ["Plane-wave PAW DFT in VASP 6.6.1, as the difference of total energies with and without a core hole, corrected on a surface for the hole's periodic images. Each functional takes the same structure, which r²SCAN+rVV10 in our DFT code relaxed, mostly from a learned potential's proposal. Each element's binding energies are tied to one measured line, so the functionals' agreement on their size shows little, and it's their changes between members that test them. The runs have a frozen core, and on our test molecules r²SCAN's 2p shifts of Al, Si, P and S were on average 6 to 7% larger than all-electron PySCF's, by up to 0.6 eV, and some metals' were off by as large a share or more. A small shift whose initial- and final-state parts nearly cancel can be off by a larger one. A member with unlike atoms of an element gives the sort that its note names. Unless the quantity names an element, that atom can be of another element from one member to the next, as the one that binds comes first. Outside metals each face has its own zero, its vacuum level, so a change of binding energy between faces includes that of their potentials, and spectra wouldn't show it as it stands. Members can differ in their site and coverage, and their own records have the known errors."], "members": [{"member": "bare monoclinic HfO₂(-111)", "note": "1s of C in acetone, bonded to 3 H and C; counted from free acetone's C bonded to 3 H and C; its sort is unchecked against measurements", "r²SCAN": -1.6, "HSE06": -1.64, "PBEsol": -1.58}, {"member": "fluorinated monoclinic HfO₂(-111), with 18.3 F per nm²", "note": "1s of C in acetone, bonded to 3 H and C; counted from free acetone's C bonded to 3 H and C; its sort is unchecked against measurements", "r²SCAN": 0.53, "HSE06": 0.54, "PBEsol": 0.43}, {"member": "hydroxylated monoclinic HfO₂(-111), with 2.3 terminal OH and 2.3 bridging OH per nm²", "note": "1s of C in acetone, bonded to 3 H and C; counted from free acetone's C bonded to 3 H and C; its sort is unchecked against measurements", "r²SCAN": -1.17, "HSE06": -1.17, "PBEsol": -1.21}], "agreement": {"margin": 0.1, "all methods": {"on_each_member's_sign": {"agree": 3, "disagree": 0}, "on_each_pair's_order": {"agree": 3, "disagree": 0}}, "HSE06 against r²SCAN": {"on_each_member's_sign": {"agree": 3, "disagree": 0}, "on_each_pair's_order": {"agree": 3, "disagree": 0}, "mean_difference": -0.01, "mean_absolute_difference_as_percent_of_the_mean_size": 1.5, "mean_absolute_difference_in_changes_between_members_as_percent_of_their_mean_size": 2.3}, "PBEsol against r²SCAN": {"on_each_member's_sign": {"agree": 3, "disagree": 0}, "on_each_pair's_order": {"agree": 3, "disagree": 0}, "mean_difference": -0.04, "mean_absolute_difference_as_percent_of_the_mean_size": 4.8, "mean_absolute_difference_in_changes_between_members_as_percent_of_their_mean_size": 5.6}}}, {"quantity": "shift from the substrate's own line, of a surface atom that the species has changed, in eV", "methods_and_checks": ["Plane-wave PAW DFT in VASP 6.6.1, as the difference of total energies with and without a core hole, corrected on a surface for the hole's periodic images. Each functional takes the same structure, which r²SCAN+rVV10 in our DFT code relaxed, mostly from a learned potential's proposal. Each element's binding energies are tied to one measured line, so the functionals' agreement on their size shows little, and it's their changes between members that test them. The runs have a frozen core, and on our test molecules r²SCAN's 2p shifts of Al, Si, P and S were on average 6 to 7% larger than all-electron PySCF's, by up to 0.6 eV, and some metals' were off by as large a share or more. A small shift whose initial- and final-state parts nearly cancel can be off by a larger one. A member with unlike atoms of an element gives the sort that its note names. Unless the quantity names an element, that atom can be of another element from one member to the next, as the one that binds comes first. Outside metals each face has its own zero, its vacuum level, so a change of binding energy between faces includes that of their potentials, and spectra wouldn't show it as it stands. Members can differ in their site and coverage, and their own records have the known errors."], "members": [{"member": "bare monoclinic HfO₂(-111)", "note": "4f7/2 of surface Hf bonded to 5 O, and to O of the species; its sort is unchecked against measurements", "r²SCAN": -0.28, "HSE06": -0.27, "PBEsol": -0.27}, {"member": "fluorinated monoclinic HfO₂(-111), with 18.3 F per nm²", "note": "4f7/2 of surface Hf bonded to 3 O and 4 F, and to O of the species; its sort is unchecked against measurements", "r²SCAN": 0.98, "HSE06": 1.03, "PBEsol": 0.93}, {"member": "hydroxylated monoclinic HfO₂(-111), with 2.3 terminal OH and 2.3 bridging OH per nm²", "note": "4f7/2 of surface Hf bonded to 6 O, and to O of the species; its sort is unchecked against measurements", "r²SCAN": -0.02, "HSE06": -0.01, "PBEsol": -0.03}], "agreement": {"margin": 0.1, "all methods": {"on_each_member's_sign": {"agree": 2, "disagree": 0, "too_close_to_tell": 1}, "on_each_pair's_order": {"agree": 3, "disagree": 0}}, "HSE06 against r²SCAN": {"on_each_member's_sign": {"agree": 2, "disagree": 0, "too_close_to_tell": 1}, "on_each_pair's_order": {"agree": 3, "disagree": 0}, "mean_difference": 0.0233, "mean_absolute_difference_as_percent_of_the_mean_size": 5.5, "mean_absolute_difference_in_changes_between_members_as_percent_of_their_mean_size": 3.2}, "PBEsol against r²SCAN": {"on_each_member's_sign": {"agree": 2, "disagree": 0, "too_close_to_tell": 1}, "on_each_pair's_order": {"agree": 3, "disagree": 0}, "mean_difference": -0.0167, "mean_absolute_difference_as_percent_of_the_mean_size": 5.5, "mean_absolute_difference_in_changes_between_members_as_percent_of_their_mean_size": 4.8}}}]}